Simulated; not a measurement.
{"material": "amorphous Si₃₄Ge₈Se₅₈", "family": "selector and phase-change alloys", "design": {"base": "Se", "second": "Si", "second_percent": 34, "third": "Ge", "third_percent": 8, "fourth": null, "fourth_percent": 0}, "nominal_atomic_percent": {"Ge": 8.0, "Se": 58.0, "Si": 34.0}, "method": "One cell of this glass, which learned potentials quenched from the melt and DFT then relaxed. One cell's values scatter about the glass's. The melts were cooled under a load, which was chosen to bring six trial glasses near their measured densities. So fast a quench leaves more disorder than a real glass has, and the composition may really crystallise or unmix. VASP then calculated the cells in r²SCAN+rVV10 at one k-point, without spin. A cell counts as relaxed if no force is over 0.15 eV/Å. A learned potential proposes how the ions follow a strain or a field, and directions in which it slides are pinned. That can leave one cell's modulus a fifth too high. The moduli are Voigt's averages, an upper bound. Neighbours are counted within 0.4 Å of the sum of their covalent radii but not across four-membered rings, and their means are over the atoms. The mean bond length averages each kind of bond's median. The formation energy is from the elements' crystals and molecules, whose runs had their own cutoff and k-meshes, with no correction. The electrons' responses are plain r²SCAN's. The spectrum is of independent electrons on a finer mesh, with the empty bands raised by HSE06's shift. Tauc's line is fitted where α is 100,000 to 400,000 per cm. The index is at 1550 nm, from that spectrum alone. The index leaves out the defects' absorption, below the Tauc gap or under 0.25 eV in r²SCAN. A nearly gapless cell's index can be a fifth from the others'.", "check_against_measurements": {"summary": "Against measurements on chalcogenide films and glasses, this method's mean error, and its root-mean-square error in a change, were: density 3% low and 4% (32 cases, and 1 with no value); Young's modulus 14% low and 20% (32 cases); index 7% high and 11% (18 cases); dielectric constant κ 4% high and 24% (8 cases, and 2 with no value); Tauc gap 22% low and 29% (27 cases). Over amorphous materials of all sorts, they were 1% high and 2% for 50 bond lengths, and 1% high and 13% for 53 coordination numbers. Between like materials the Tauc gap did no better than predicting no change. There were too few cases to judge dielectric constant κ. No formation energy or thermal conductivity was compared.", "properties": {"density": {"bar": "met", "least_change_taken_as_resolved": "10%"}, "Young's modulus": {"bar": "missed, with an error in a change of 20%, against a bar of 13% and 44% for predicting no change", "least_change_taken_as_resolved": "22%"}, "refractive index": {"bar": "missed, with an error in a change of 11%, against a bar of 3.5% and 22% for predicting no change", "least_change_taken_as_resolved": "13%"}, "mean bond length": {"bar": "missed, with an error in a change of 2.7% among films, against a bar of 2% and 22% for predicting no change", "least_change_taken_as_resolved": "4%"}, "mean coordination number": {"bar": "missed, with an error in a change of 13% (15% among films), against a bar of 10% and 69% for predicting no change", "least_change_taken_as_resolved": "17%"}}, "failed": {"Tauc gap, between like materials": "an error in a change of 29%, against a bar of 9% and 24% for predicting no change"}}, "atoms_in_the_cell": {"Ge": 8, "Se": 58, "Si": 34}, "density_g_per_cm3": 3.462, "youngs_modulus_gpa": 20.392, "mean_coordination": 2.82, "mean_bond_length_angstrom": 2.324, "formation_energy_ev_per_atom": -0.296, "static_dielectric_constant": 7.895, "refractive_index": 2.365, "tauc_gap_ev": 1.977, "bulk_modulus_gpa": 12.717, "shear_modulus_gpa": 8.271, "electronic_dielectric_constant": 5.711, "hse06_gap_between_levels_at_gamma_ev": 1.126, "failures": [], "structure_from_the_learned_potential": {"cubic_cell_side_angstrom": 14.269, "positions_angstrom": {"Ge": [[10.73, 13.945, 1.113], [9.434, 2.907, 1.418], [0.862, 9.058, 6.813], [8.894, 4.288, 11.697], [4.76, 9.095, 11.439], [12.491, 2.821, 5.004], [9.403, 5.462, 1.714], [10.159, 0.658, 9.845]], "Se": [[2.908, 5.991, 5.797], [10.588, 12.58, 9.77], [1.061, 13.584, 8.304], [7.517, 7.427, 10.119], [11.703, 13.885, 6.616], [7.068, 12.092, 7.943], [5.057, 6.462, 12.73], [4.786, 7.965, 3.435], [2.305, 0.501, 11.922], [3.858, 11.507, 10.233], [6.138, 8.013, 6.653], [9.601, 10.402, 1.298], [2.997, 2.249, 7.136], [13.395, 2.448, 7.743], [13.766, 10.774, 5.869], [7.474, 11.185, 11.283], [0.416, 3.611, 4.228], [10.926, 1.486, 2.641], [6.746, 10.948, 4.028], [7.544, 0.196, 5.241], [12.504, 5.344, 1.273], [4.573, 1.987, 0.125], [12.089, 8.477, 3.546], [9.777, 9.589, 8.365], [6.115, 3.741, 6.139], [0.281, 5.757, 8.376], [7.291, 2.808, 12.613], [13.509, 12.748, 12.782], [10.292, 11.705, 4.469], [13.951, 8.602, 14.012], [13.829, 1.759, 14.024], [4.09, 12.991, 6.152], [13.883, 5.106, 12.361], [2.495, 6.344, 1.09], [10.147, 9.336, 12.203], [5.578, 0.198, 10.578], [4.829, 12.48, 13.734], [8.743, 8.087, 4.077], [6.958, 5.191, 2.338], [11.567, 5.115, 5.329], [3.712, 7.496, 9.4], [11.127, 3.508, 11.491], [11.198, 6.636, 10.323], [1.57, 9.424, 3.035], [2.958, 9.419, 13.059], [13.275, 11.739, 2.233], [0.505, 9.376, 9.184], [0.735, 0.194, 4.942], [5.397, 14.012, 2.644], [2.612, 4.285, 10.987], [3.604, 3.024, 3.358], [8.984, 6.072, 13.401], [1.834, 13.628, 1.323], [3.099, 9.76, 6.489], [8.114, 1.562, 8.883], [9.171, 5.007, 7.778], [8.518, 13.778, 0.178], [5.807, 4.296, 9.55]], "Si": [[0.822, 7.809, 1.602], [1.341, 7.317, 9.666], [0.767, 6.659, 6.34], [13.726, 10.045, 3.705], [9.657, 8.294, 10.204], [8.913, 1.631, 13.708], [3.959, 14.154, 0.765], [1.479, 6.179, 11.702], [12.173, 0.244, 13.479], [4.097, 7.914, 5.617], [9.263, 2.727, 7.235], [7.861, 2.529, 5.212], [8.737, 11.392, 9.351], [7.913, 5.224, 9.688], [4.379, 5.635, 10.68], [10.598, 1.361, 12.105], [7.523, 3.06, 2.846], [4.448, 2.42, 5.384], [11.012, 11.901, 2.311], [4.025, 13.291, 11.763], [2.33, 0.135, 6.59], [13.706, 5.568, 4.722], [6.025, 12.325, 9.93], [6.611, 8.713, 4.547], [12.837, 6.639, 13.695], [10.848, 7.172, 12.543], [0.816, 14.187, 13.592], [11.258, 1.535, 7.85], [5.301, 0.272, 5.031], [2.897, 7.18, 13.274], [13.423, 6.779, 2.792], [8.844, 10.276, 3.454], [5.41, 2.103, 2.283], [13.824, 0.323, 6.885]]}}, "structure_relaxed_by_dft": {"cubic_cell_side_angstrom": 14.315, "positions_angstrom": {"Ge": [[10.751, 14.005, 1.134], [9.366, 2.902, 1.479], [0.823, 9.115, 6.786], [8.839, 4.263, 11.768], [4.737, 9.251, 11.334], [12.53, 2.863, 5.092], [9.308, 5.455, 1.787], [10.227, 0.732, 9.973]], "Se": [[2.876, 6.097, 5.663], [10.646, 12.666, 9.847], [1.15, 13.646, 8.336], [7.555, 7.463, 10.13], [11.829, 13.929, 6.717], [7.221, 12.077, 7.852], [5.055, 6.547, 12.74], [4.88, 8.035, 3.46], [2.153, 0.323, 11.725], [3.909, 11.468, 9.985], [6.037, 8.15, 6.75], [9.546, 10.443, 1.377], [3.087, 2.374, 7.286], [13.424, 2.457, 7.866], [13.632, 10.721, 5.862], [7.488, 11.339, 11.235], [0.435, 3.63, 4.383], [11.003, 1.536, 2.625], [6.786, 11.048, 4.142], [7.89, 0.429, 5.836], [12.53, 5.284, 1.28], [4.33, 1.876, 0.163], [12.084, 8.445, 3.425], [9.972, 9.638, 8.493], [6.327, 3.91, 6.179], [0.344, 5.769, 8.338], [7.222, 2.782, 12.724], [13.375, 12.731, 12.719], [10.335, 11.796, 4.508], [13.958, 8.568, 14.009], [13.976, 1.581, 14.127], [4.3, 13.21, 6.267], [13.926, 5.099, 12.366], [2.582, 6.498, 1.048], [10.166, 9.315, 12.318], [5.437, 0.204, 10.266], [5.003, 12.539, 13.399], [8.773, 8.166, 4.265], [6.922, 5.05, 2.379], [11.609, 5.175, 5.315], [3.711, 7.556, 9.403], [11.133, 3.557, 11.708], [11.201, 6.613, 10.41], [1.499, 9.467, 3.003], [2.872, 9.525, 12.92], [13.262, 11.772, 2.233], [0.494, 9.403, 9.178], [0.866, 0.286, 5.041], [5.141, 13.835, 2.652], [2.618, 4.353, 10.999], [3.696, 2.923, 3.574], [8.925, 6.052, 13.473], [1.932, 13.139, 0.931], [3.0, 9.917, 6.341], [8.198, 1.794, 9.232], [9.251, 5.011, 7.861], [8.516, 13.838, 0.232], [5.817, 4.359, 9.569]], "Si": [[0.804, 7.831, 1.565], [1.337, 7.35, 9.657], [0.773, 6.729, 6.317], [13.686, 10.046, 3.672], [9.691, 8.314, 10.297], [8.895, 1.648, 13.796], [4.041, 13.997, 0.588], [1.454, 6.219, 11.719], [12.216, 0.223, 13.559], [4.055, 8.038, 5.593], [9.246, 2.705, 7.315], [8.021, 2.648, 5.189], [8.831, 11.449, 9.367], [7.96, 5.243, 9.729], [4.399, 5.703, 10.701], [10.633, 1.39, 12.244], [7.384, 2.849, 2.834], [4.685, 2.44, 5.597], [11.0, 11.95, 2.336], [3.98, 13.3, 11.542], [2.503, 0.244, 6.701], [13.752, 5.609, 4.724], [6.055, 12.384, 9.76], [6.638, 8.821, 4.665], [12.841, 6.588, 13.741], [10.812, 7.125, 12.63], [0.808, 14.017, 13.492], [11.293, 1.528, 7.916], [5.698, 0.399, 5.165], [2.898, 7.293, 13.242], [13.468, 6.753, 2.75], [8.86, 10.34, 3.561], [5.297, 1.801, 2.359], [13.96, 0.357, 6.957]]}}, "run_times": ["melt and quench on a learned NEP in LAMMPS, and an anneal on PET-MAD-S 1.6, 6 runs (100 atoms): 715 to 956 s each on 4 vCPUs (AMD EPYC, Intel Xeon).", "r²SCAN+rVV10 relaxation in VASP, 6 runs (100 atoms): 262 to 1,156 s each on 16 vCPUs (AMD EPYC, Intel Xeon).", "r²SCAN response to a field in VASP, 4 runs (100 atoms): 815 to 1,867 s each on 16 vCPUs (AMD EPYC, Intel Xeon).", "r²SCAN+rVV10 force constants in VASP, 4 runs (100 atoms): 416 to 834 s each on 16 vCPUs (AMD EPYC, Intel Xeon).", "r²SCAN+rVV10 elastic constants in VASP, 6 runs (100 atoms): 654 to 1,054 s each on 16 vCPUs (AMD EPYC, Intel Xeon).", "HSE06 levels in VASP, 4 runs (100 atoms): 134 to 225 s each on 16 vCPUs (AMD EPYC, Intel Xeon).", "r²SCAN optical spectrum in VASP, 4 runs (100 atoms): 336 to 413 s each on 16 vCPUs (Intel Xeon)."]}